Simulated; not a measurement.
{"formula": "CuFeS2", "space_group": "I-42d", "property": "the optical frequencies, with the atoms that move in each", "method": {"name": "lattice dynamics at Γ, starting from the crystal as relaxed in PBE0", "program": "our DFT code", "run_in": "PBE0", "as_run": ["Our DFT code calculated the vibrations at Γ by perturbation theory in PBE0, for the relaxed crystal, in its magnetic order. The force constants come from a coarser k-mesh than usual, on which soft polar vibrations come out too soft."], "in_general": "The harmonic frequencies at the zone centre of the primitive cell are calculated in the ground state's own method and magnetic order, for a metal or an insulator. They leave out the longitudinal shift, anharmonicity and the rest of the zone, so they can't show that a crystal is stable. Against 15 or more crystals' measurements, r²SCAN's and HSE06's highest frequency was typically 2 or 3% off, more if soft. Our DFT code gives the force constants, or VASP the forces on displaced atoms, from which our own scripts take them. The scripts impose the crystal's symmetry and the acoustic sum rule, and find the modes."}, "notes": ["Our DFT code calculated the vibrations at Γ by perturbation theory in PBE0, for the relaxed crystal, in its magnetic order. The force constants come from a coarser k-mesh than usual, on which soft polar vibrations come out too soft."], "structure": {"cell": {"a": 5.325, "c": 10.508}, "sites": [["Cu", "4a", 0, 0, 0], ["Fe", "4b", 0, 0, 0.5], ["S", "8d", 0.2579, 0.25, 0.125]], "relaxed_in": "PBE0", "starting_structure": "a measured one from the Crystallography Open Database"}, "values": {"lowest_optical_vibration_at_Γ_in_cm⁻¹": 77, "highest_vibration_at_Γ_without_the_longitudinal_shift_in_cm⁻¹": 358}, "notes_on_the_results": {"notes": ["Optical vibrations at Γ in cm⁻¹, each with the element that has the largest share of its kinetic energy: 77 (×2, 76% Cu), 95 (48% Cu), 97 (75% Cu), 112 (×2, 49% Fe), 173 (×2, 42% Cu), 195 (54% Fe), 247 (76% S), 250 (×2, 79% S), 272 (100% S), 298 (100% S), 325 (×2, 57% S), 340 (68% S), 348 (×2, 70% S), 349 (100% S), 358 (73% S). In a polar crystal these are the transverse frequencies.", "Each element's frequency in cm⁻¹, if one of its atoms moved in every primitive cell, all in step, with the other atoms held, as a root mean square over sites and directions: Cu 127, Fe 225 and S 277. The root mean square of all the frequencies at Γ, with the three acoustic ones as zero, is 235 cm⁻¹."]}, "run_times": {"this_calculation": ["Our DFT code, PBE0 DFPT Γ-point phonons with their ground state (8 atoms, 32 k-points, spin-polarised): 13 min on 16 vCPUs (AMD EPYC)."]}}